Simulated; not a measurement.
{"formula": "RaFeAtO6", "space_group": "P312", "property": "band gap", "method": {"name": "HSE06, without phonons or spin–orbit coupling, but for the values that name the coupling", "program": "dft", "known_error": "In our tests on 44 magnetic insulators of 3d metals, HSE06 missed the measured gap, mostly an edge of absorption, by 0.7 eV on average, and was usually too wide."}, "notes": ["Whether the gap is direct is judged in the zone of the magnetic cell, which is twice as large as the crystal's primitive cell and folds its bands.", "That is with the moments along c, and is only an estimate, since a magnet's band edges may be other states in the two methods.", "The remaining notes are on the crystal's structure and ground state.", "Nearly all the compounds of At and Ra from which the hull is built are copies of like elements' compounds, so a missing competing phase is likelier than usual.", "Spin–orbit coupling, left out unless a result names it, is strong in At. In our r²SCAN tests it raised four astatides' formation energies by 0.2 eV per At atom, lowered KAtF₄'s by as much, and narrowed the astatides' gaps by up to 0.9 eV.", "r²SCAN+U can choose the wrong magnetic order, or give one to a crystal that really has none."], "structure": {"cell": {"a": 5.385, "c": 5.96}, "sites": [["Ra", "1a", 0, 0, 0], ["Fe", "1d", "1/3", "2/3", 0.5], ["At", "1f", "2/3", "1/3", 0.5], ["O", "6l", 0.3914, 0.0048, 0.6913]], "relaxed_in": "r²SCAN+U (U = 2.5 eV on Fe)", "starting_structure": "a guess, made by putting other elements into another crystal's structure, with its cell estimated from like compounds, by learned potentials and a fit to DFT's volumes"}, "values": {"band_gap_eV": 1.9, "gap_type": "indirect, but nearly direct", "least_direct_gap_eV": 1.93, "band_gap_with_spin_orbit_eV": 1.91, "sizes_of_the_largest_moments_within_atomic_spheres_μB": {"Fe": 4.05}}, "ground_state": {"method": "r²SCAN+U", "program": "dft", "energy_above_hull_meV_per_atom": 40, "band_gap_eV": 0.9, "band_gap_with_spin_orbit_eV": 0.91, "magnetic_order": "antiferromagnetic"}, "notes_on_the_results": {"notes": ["The gap with spin–orbit coupling is HSE06's, plus the 0.01 eV that the coupling adds to the gap in r²SCAN+U on this structure.", "The coupling changes the ground state's gap by at most a third, and on average narrows its direct gaps by under a third of the least one, so the bands are taken not to be inverted by it."]}, "run_times": {"this_property": ["HSE06 single point with band energies (18 atoms, 30 k-points, bands at 5 k-points, spin-polarised): 3.6 min on 32 vCPUs (Intel Xeon)."]}}